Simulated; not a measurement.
{"formula": "Ba6ZnAl", "space_group": "I4/mmm", "property": "surface energy and work function", "of": {"face": "(1 0 3)", "terminations": ["Zn, with 3 Ba at 1.15 Å beneath it as cut", "3 Ba, with Al at 1.19 Å beneath it as cut"]}, "method": {"name": "r²SCAN on a slab", "program": "dft", "known_error": "In our r²SCAN tests on four faces of Fe and Ni, work functions were 0.25 to 1.0 eV too low, and Fe's mean surface energy matched measurement; other magnets' are untested."}, "notes": ["The slab was started in the crystal's magnetic order, and no other was tried at the face.", "The surface stress is rough: in our test on one face of a metal, it went from 0.8 to 1.9 N/m with the mesh and the thickness.", "The cut breaks 17.5 Ba–Ba (3.81 to 4.84 Å), 4.7 Ba–Zn (3.55 Å) and 2.3 Ba–Al (3.55 Å) bonds per nm², for the two new faces together.", "The slab's two sides differ, so its energy and stress are their means, and any pair of numbers is in the order of the terminations.", "The slab is bare and stoichiometric. A learned potential (PET-OMat) chose its cut and starting positions, from which r²SCAN relaxed it, with its middle held. A reconstruction may have been missed, and no other thickness was tried.", "The remaining notes are on the crystal's structure and ground state.", "r²SCAN can give a metal moments that are too large, or that the real one lacks, and can choose the wrong order."], "caution": "Some of these results are doubtful; see the notes after them.", "structure": {"cell": {"a": 5.98, "c": 22.448}, "sites": [["Ba", "4e", 0, 0, 0.2545], ["Ba", "8g", 0, 0.5, 0.0849], ["Zn", "2a", 0, 0, 0], ["Al", "2b", 0, 0, 0.5]], "relaxed_in": "r²SCAN", "starting_structure": "a calculated one from the Alexandria database", "slab": {"atoms": 24, "thickness_A": 14.0, "surface_cell": {"a": 5.98, "b": 14.68, "gamma": 101.8}}}, "values": {"mean_surface_energy_J_per_m2": 0.38, "work_function_eV": [2.38, 2.2], "mean_tensile_surface_stress_averaged_over_directions_N_per_m": 0.4, "outer_atoms_move_out_from_slab_middle_A": [{"Zn": -0.89}, {"Ba": 0.02}]}, "ground_state": {"method": "r²SCAN", "program": "dft", "energy_above_hull_meV_per_atom": 34, "magnetic_order": "ferromagnetic", "kind_of_order_is_decided_in_this_method": false}, "notes_on_the_results": {"notes": ["The atoms of so soft a crystal can stay where the learned potential left them, with forces under the limit, so the outer atoms' moves are unsure.", "Another cut of this face, which the learned potential puts about as low or lower, wasn't calculated to the end or failed a check.", "The remaining notes are on the crystal's structure and ground state.", "The magnetic order is undecided, since a rougher run with opposed spins, which are slight within the atomic spheres, ended near or below parallel spins and wasn't followed up."]}, "run_times": {"this_property": ["The learned potential PET-OMat, first guess at the structure, which DFT may not use (8 atoms): 7 s on 4 vCPUs (Intel Xeon).", "The learned potential PET-OMat, screening and relaxations of candidate slabs, 3 runs (at most 96 atoms): from 52 s (1 face) to 5.2 min (14 faces) on 16 vCPUs (AMD EPYC), summing to 7.1 min.", "r²SCAN relaxation in a fixed cell, 7 runs (spin-polarised, cell with vacuum): from 42 s (8 atoms, 49 k-points, 5 steps) to 27 min (48 atoms, 12 k-points, 7 steps) on 16 vCPUs, summing to 77 min.", "r²SCAN single point (8 atoms, 100 k-points, spin-polarised, cell with vacuum): 3.4 min on 4 vCPUs (Intel Xeon).", "r²SCAN single point, 10 runs (spin-polarised): from 84 s (8 atoms, 600 k-points) to 18 min (48 atoms, 20 k-points, cell with vacuum) on 16 vCPUs, summing to 64 min.", "Together these used 40 vCPU-hours.", "These runs were for 6 cuts of its faces together."]}}